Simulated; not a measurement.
{"formula": "CdSe", "space_group": "F-43m", "property": "relaxed structure and ground state", "method": {"name": "PBE+D3", "program": "dft", "in_general": "The crystal is relaxed with density functional theory in a plane-wave PAW code, using PBE+D3, with spin. That is PBE, a GGA functional, with the D3(BJ) correction for dispersion forces. DFT starts from a learned potential's guess (PET-MAD or PET-OMat) where that lies near the starting structure, and from the starting structure too where the guess goes far. A few collinear magnetic orders are tried wherever a moment survives, and the relaxation keeps the starting symmetry unless such an order lowers it. All this is at 0 K, for perfectly ordered crystals, without zero-point energy, spin–orbit coupling or a Hubbard U."}, "values": {"volume_Å3_per_atom": 28.53, "density_g_per_cm3": 5.57, "formation_energy_eV_per_atom": -0.558, "band_gap_eV": 0.58, "least_direct_gap_eV": 0.58, "magnetic_order": "none"}, "structure": {"cell": {"a": 6.111}, "sites": [["Cd", "4a", 0, 0, 0], ["Se", "4c", 0.25, 0.25, 0.25]], "relaxed_in": "PBE+D3", "starting_structure": "a calculated one from the Materials Project", "before_relaxation": {"space_group": "F-43m", "cell": {"a": 6.141}, "sites": [["Cd", "4a", 0, 0, 0], ["Se", "4c", 0.25, 0.25, 0.25]]}}, "notes_on_the_results": {"notes": ["Relaxed CdSe: space group F-43m, 2 atoms in the primitive cell, 28.53 Å³ per atom, 5.57 g/cm³", "Neighbours: Cd has 4 Se at 2.65 Å [CdSe₄ tetrahedron]. Se has 4 Cd at 2.65 Å.", "Formation energy: −0.558 eV per atom, from hcp Cd (space group P6_3/mmc) and trigonal Se (space group P3_121).", "Magnetism: no moments survive from a start with parallel spins.", "Band gap (PBE+D3): 0.58 eV, direct, at Γ."]}, "run_times": {"this_calculation": ["PBE+D3 single point, 3 runs (2 atoms): from 3 s (9×9×9 k-mesh) to 5 s (12×12×12 k-mesh) on 4 vCPUs (AMD EPYC), summing to 13 s.", "PBE+D3 relaxation (2 atoms, 7×7×7 k-mesh, 4 steps): 5 s on 4 vCPUs (AMD EPYC).", "PBE+D3 single point with band energies, 2 runs (2 atoms, 7×7×7 k-mesh): 3 s (bands at 2 k-points) and 4 s (bands at 83 k-points) on 4 vCPUs (AMD EPYC).", "s-dftd3, D3 dispersion energies at several volumes (2 atoms): 1 s on 4 vCPUs (AMD EPYC).", "Together these used 1.7 vCPU-minutes."]}}